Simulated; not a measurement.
{"formula": "Y3Mg3RhPt2", "space_group": "P-62m", "property": "orbital make-up of the electronic states", "method": {"name": "r²SCAN, with Löwdin's projections of the states", "program": "our DFT code", "known_error": "In our tests on 61 crystals, our DFT code and VASP agreed within 0.05 eV on a centre and 1 point on a share nine times in ten, but another choice of orbitals often changes a share by 10 to 60% of itself, and typically moves a centre by 0.1 eV, or by 0.3 for an early metal's d and 0.7 for a metal's p."}, "notes": ["Our DFT code projects the states on free atoms' orbitals, made orthogonal by Löwdin's method, and our own script averages over energy, so counts and shares are approximate.", "A shell's centre is the mean energy of the middle 80% of its filled states, over all its element's atoms, and its marks are the means around their 10% and 90% points. Its count includes its share of the bonds, so a formally empty shell has one too.", "Energies are from the Fermi level, and states are counted down to −12 eV, or −17 for Y 4d. A shell may have gaps between its marks, so its centre is a mean and needn't be a level. Weight in a distant band can pull a mark far out, and the centre too.", "Densities of states are of both spins, and are converged to about 5%, except beside narrow peaks and in dips. Those at the Fermi level are averaged over about 0.1 eV, so beside a steep edge they take in its tail.", "The rest of the states lies in shells that aren't named, such as most elements' outer s, or in no orbital, as between the atoms. Most metals' empty p shells aren't projected on, so their neighbours' counts and shares take in part of that weight.", "The d shell of Y is wide enough to take in part of the neighbours' states, so its weight in the filled states and at the Fermi level can be too high.", "These states are calculated without spin–orbit coupling, which would split Pt 5d."], "structure": {"cell": {"a": 7.361, "c": 4.039}, "sites": [["Y", "3f", 0.4078, 0, 0], ["Mg", "3g", 0.7573, 0, 0.5], ["Rh", "1a", 0, 0, 0], ["Pt", "2d", "1/3", "2/3", 0.5]], "relaxed_in": "r²SCAN", "starting_structure": "a calculated one from the Open Quantum Materials Database"}, "values": {"filled_shells": {"Y 4d": {"electrons_per_atom": 2.1, "centre_eV": -2.5, "lower_mark_eV": -4.5, "upper_mark_eV": -0.3}, "Rh 4d": {"electrons_per_atom": 8.8, "centre_eV": -2.34, "lower_mark_eV": -3.1, "upper_mark_eV": -1.4}, "Pt 5d": {"electrons_per_atom": 9.1, "centre_eV": -3.6, "lower_mark_eV": -4.2, "upper_mark_eV": -2.7}}, "states_at_the_fermi_level_per_eV_per_atom": 0.6, "mean_states_per_eV_per_atom_in_ranges_from_the_fermi_level": {"−1.5 to 0 eV": 0.44, "−0.3 to 0 eV": 0.56, "0 to 0.3 eV": 0.83, "0 to 1.5 eV": 0.68}, "shares_at_the_fermi_level_percent": {"Y 4d": 54, "Rh 4d": 5, "Pt 5d": 5, "the rest": 36}, "states_at_the_fermi_level_per_eV_per_atom_of_its_element": {"Y 4d": 0.97, "Rh 4d": 0.29, "Pt 5d": 0.14}}, "ground_state": {"method": "r²SCAN", "program": "our DFT code", "energy_above_hull_meV_per_atom": 10, "magnetic_order": "none"}, "repeats": [{"of": "the analysis of the shells", "report": ["Our own script projected VASP's r²SCAN states of our DFT code's structure on free atoms' orbitals, made orthogonal by Löwdin's method, so counts and shares are approximate.", "Filled states per atom, of the shells that this analysis covers, with their centre, and in brackets their mean energies around the 10% and the 90% mark: Y 4d, 2.1 electrons at −2.50 eV (−4.53 to −0.27); Rh 4d, 8.8 electrons at −2.33 eV (−3.12 to −1.42); Pt 5d, 9.1 electrons at −3.59 eV (−4.23 to −2.73).", "Energies are from the Fermi level, and states are counted down to −12 eV, or −17 for Y 4d. A shell may have gaps between its marks, and a little weight in a distant band can pull either one far out. The d shell of Y is wide enough to take in part of its neighbours' states, so its count can be too high."]}, {"of": "the analysis of the Fermi level", "report": ["Our own script projected VASP's r²SCAN states of our DFT code's structure on free atoms' orbitals, made orthogonal by Löwdin's method, so counts and shares are approximate.", "States at the Fermi level, per eV and per atom of each element: Y 4d 1.007, Rh 4d 0.297 and Pt 5d 0.149. So the states there are 54% Y 4d, 5% Rh 4d, 5% Pt 5d and 36% in other orbitals. The d shell of Y is wide enough to take in part of its neighbours' states, so its share can be too high.", "All the states, of both spins, per eV and atom: 0.626 at the Fermi level. Below it they average 0.556 over 0.3 eV and 0.436 over 1.5 eV, and above it 0.828 and 0.683.", "Within 1.5 eV of the Fermi level, and averaged over about 0.1 eV, that density is highest (0.97) at +0.65 eV, and stays above half of that from −0.42 to +1.43 eV. It is lowest (0.25) at −1.00 eV."]}], "notes_on_the_results": {"notes": ["Within 1.5 eV of the Fermi level the density of states, per eV and atom and averaged over about 0.1 eV, is highest (0.97) at +0.70 eV. It stays above half of that from −0.42 to +1.43 eV. Within 1.5 eV of the Fermi level it is lowest (0.26) at −1.05 eV."]}, "run_times": {"this_property": ["Our DFT code, r²SCAN single point with density of states (9 atoms, 324 k-points, 1,936-point k-mesh for the density of states): 24 s on 16 vCPUs (AMD EPYC)."]}}